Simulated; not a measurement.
{"formula": "WN2", "space_group": "P6_422", "property": "infrared spectrum", "method": {"name": "r²SCAN, from the harmonic vibrations at Γ and the Born charges", "program": "dft", "known_error": "In our tests of r²SCAN on 200 measured infrared and Raman lines of 41 crystals, half of the frequencies were within 1.6% and nine in ten within 7%, soft ones worst, but no intensity was compared with a measurement."}, "notes": ["Only a few kinds of bond are examined in naming a mode's motion, so it may also stretch others.", "The lines are at their harmonic, transverse frequencies. Stability away from Γ wasn't calculated. Intensities are areas, averaged over directions and for a mole of the formula as it's written. A relative one has the largest as 100, and is null where symmetry forbids the line. Brackets give the direction of the field that is absorbed. Only the main shares of the kinetic energy are given.", "The values leave out spin–orbit coupling.", "The remaining notes are on the crystal's structure and ground state.", "The gap in r²SCAN is typically 20 to 30% too narrow, by our tests."], "caution": "The crystal's structure or ground state is in some doubt; see the notes after the results.", "values": {"infrared_active_lines": 6, "strongest_line_cm-1": 708, "its_intensity_km_per_mol": 13887, "total_intensity_km_per_mol": 22531, "highest_polar_longitudinal_frequency_cm-1": 1079, "lines": [{"frequency_cm-1": 29, "symmetry": "B1", "relative_intensity": null, "raman_active": false, "kinetic_energy": "W 55%, N 45%"}, {"frequency_cm-1": 72, "symmetry": "E1 (⊥ c)", "relative_intensity": 0, "raman_active": true, "kinetic_energy": "N 67%, W 33%"}, {"frequency_cm-1": 174, "symmetry": "E2", "relative_intensity": null, "raman_active": true, "kinetic_energy": "W 62%, N 38%"}, {"frequency_cm-1": 184, "symmetry": "B1", "relative_intensity": null, "raman_active": false, "kinetic_energy": "N 61%, W 39%"}, {"frequency_cm-1": 249, "symmetry": "E1 (⊥ c)", "relative_intensity": 0, "raman_active": true, "kinetic_energy": "N 56%, W 44%"}, {"frequency_cm-1": 262, "symmetry": "B2", "relative_intensity": null, "raman_active": false, "kinetic_energy": "W 58%, N 42%"}, {"frequency_cm-1": 328, "symmetry": "A2 (∥ c)", "relative_intensity": 0, "raman_active": false, "kinetic_energy": "N 93%"}, {"frequency_cm-1": 352, "symmetry": "E2", "relative_intensity": null, "raman_active": true, "kinetic_energy": "N 89%"}, {"frequency_cm-1": 357, "symmetry": "B2", "relative_intensity": null, "raman_active": false, "kinetic_energy": "N 58%, W 42%"}, {"frequency_cm-1": 385, "symmetry": "E2", "relative_intensity": null, "raman_active": true, "kinetic_energy": "N 75%, W 25%"}, {"frequency_cm-1": 443, "symmetry": "A1", "relative_intensity": null, "raman_active": true, "kinetic_energy": "N 100%"}, {"frequency_cm-1": 462, "symmetry": "E1 (⊥ c)", "relative_intensity": 0, "raman_active": true, "kinetic_energy": "N 69%, W 31%"}, {"frequency_cm-1": 670, "symmetry": "A2 (∥ c)", "relative_intensity": 62, "raman_active": false, "kinetic_energy": "N 94%", "motion": "stretches W–N"}, {"frequency_cm-1": 708, "symmetry": "E1 (⊥ c)", "relative_intensity": 100, "raman_active": true, "kinetic_energy": "N 94%", "motion": "stretches W–N"}, {"frequency_cm-1": 756, "symmetry": "B1", "relative_intensity": null, "raman_active": false, "kinetic_energy": "N 94%", "motion": "stretches W–N"}, {"frequency_cm-1": 1199, "symmetry": "E2", "relative_intensity": null, "raman_active": true, "kinetic_energy": "N 99%", "motion": "stretches W–N"}]}, "structure": {"cell": {"a": 5.807, "c": 6.391}, "sites": [["W", "3c", 0.5, 0, 0], ["N", "6j", 0.2112, 0.4224, 0.5]], "relaxed_in": "r²SCAN", "starting_structure": "a calculated one from the Materials Project"}, "ground_state": {"method": "r²SCAN", "program": "dft", "energy_above_hull_meV_per_atom": 173, "magnetic_order": "none"}, "notes_on_the_results": {"notes": ["By symmetry, the optical modes are A1 + 4E2, seen in Raman spectra alone; 2A2, seen in infrared spectra alone; 4E1, seen in both Raman and infrared spectra; and 3B1 + 2B2, seen in neither.", "The Born charges, as means over directions and each element's atoms, are 9.12 for W and −4.56 for N. A line's dipole needn't follow from the mean Born charges, since their principal values run from −12.29 to −0.68 for N.", "The remaining notes are on the crystal's structure and ground state.", "Another structure of this formula, one from the Materials Project in space group P6_3/mmc, lies 66 meV per atom below the crystal."]}, "run_times": {"this_property": ["r²SCAN DFPT Γ-point phonons, permittivity and Born charges with their ground state (9 atoms, 135 k-points, 600-point k-mesh for the density and further k-points of its own for the field's response): 3.9 min on 4 vCPUs (Intel Xeon Platinum 8124M)."]}}